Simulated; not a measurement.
{"formula": "SrZnCr(PO4)2", "space_group": "P-1", "property": "altermagnetism and spin splitting", "method": {"name": "r²SCAN+U (U = 1 eV on Cr)", "program": "dft", "known_error": "Its classing of a given order agreed with a second analysis for all 137 antiferromagnets in our tests, so it is as sure as the calculated order and structure."}, "notes": ["The remaining notes are on the crystal's structure and ground state.", "In our tests on oxides, the gap in r²SCAN with a U missed measured ones by 0.5 eV on average, and was about as often too wide as too narrow.", "r²SCAN+U can choose the wrong magnetic order, or give one to a crystal that really has none."], "structure": {"cell": {"a": 5.584, "b": 6.712, "c": 9.273, "alpha": 109.19, "beta": 102.65, "gamma": 98.8}, "sites": [["Sr", "2i", 0.2447, 0.2029, 0.4434], ["Zn", "2i", 0.5043, 0.4006, 0.1383], ["Cr", "2i", 0.1325, 0.8477, 0.0424], ["P", "2i", 0.1104, 0.5809, 0.2667], ["P", "2i", 0.3389, 0.0215, 0.794], ["O", "2i", 0.1195, 0.9254, 0.847], ["O", "2i", 0.1403, 0.415, 0.1096], ["O", "2i", 0.1555, 0.8039, 0.2534], ["O", "2i", 0.1559, 0.4781, 0.7128], ["O", "2i", 0.2444, 0.991, 0.6209], ["O", "2i", 0.3135, 0.5673, 0.4006], ["O", "2i", 0.4468, 0.1024, 0.1798], ["O", "2i", 0.4561, 0.2649, 0.9046]], "relaxed_in": "r²SCAN+U (U = 1 eV on Cr)", "starting_structure": "a calculated one from the Materials Project"}, "values": {"is_altermagnet": false, "largest_spin_moment_within_a_sphere_μB": 3.07}, "ground_state": {"method": "r²SCAN+U", "program": "dft", "energy_above_hull_meV_per_atom": 37, "magnetic_order": "antiferromagnetic"}, "notes_on_the_results": {"notes": ["In the calculated order, spins are opposed in all of the Cr–Cr pairs at 2.91 Å. The real crystal's pattern can be another.", "It isn't an altermagnet, since an inversion takes one spin's atoms to the other's, which makes the two spins' bands the same at every k-point. None of the orders that were searched is one."]}}